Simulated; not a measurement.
{"property": "binding of a point defect to a dislocation", "host": "C", "host_structure": "diamond-cubic", "dislocation": "perfect 60° dislocation", "burgers_vector": "1/2⟨110⟩, 2.52 Å long", "line": "⟨110⟩", "glide_plane": "{111}", "form": "glide set, with a 5/7 ring and its core atoms paired along the line (rings as seen along the line)", "defect": "interstitial H", "series": ["Interstitials at the perfect 60° dislocation (glide set) in diamond, by defect", "Interstitial H at the dislocations of diamond, by dislocation", "Interstitial H at the perfect 60° dislocation (glide set) in diamond-cubic elements, by host"], "definition": "The defect's energy in the perfect crystal less that at its best place found at the core, each over the same cell without it, so that a positive value means attraction. The defect is defined by the atoms added and removed, and may take any shape. The main value has the Fermi level at the middle of each method's own gap, and on each side the charge that HSE06 makes stable there, among those found. The cores' own bands keep their filling.", "cell": "A periodic cell of 576 atoms, 10.1 Å long along the line, has two straight dislocations of opposite sign. Each lies 12 Å from the nearest other, and the cell was strained to cancel its mean stress, except along the line. They were begun undissociated, and the cell is too small for widely split partials. One dislocation takes the defect.", "method": "Plane-wave PAW DFT in our DFT code, at 0 K, with no vibrations or spin–orbit coupling. Every run has a cutoff of 330 eV (the middle of its fade, and below the program's default for many elements) and Gaussian smearing of 0.01 eV. r²SCAN relaxed the structures, at its own lattice. The values in HSE06 and a dielectric-dependent r²SCAN hybrid (17.3% exact exchange, which is 1/ε∞ in r²SCAN) are single points on those. Each supercell's energy follows our DFT code's search for lower electronic states, magnetic ones included. The reference is a perfect supercell of 576 atoms with the same length along the line. Forces are under 0.02 eV/Å, at the k-point (¼, ¼, ¼). Charged cells have Kumagai and Oba's correction, with r²SCAN's static permittivity (a mean of 5.8), and the two cells are aligned by the potential at the atoms farthest from the cores. A charge counts only where our own test finds its carriers bound to the defect, and not spread through the cell or along a core. A carrier that only a hybrid's own relaxation would trap is missed.", "search": "At the core the learned potential PET-MAD made 96 relaxations, from unlike hollows and other places and from random leaps. At each charge of the main search another learned potential relaxed 76 starts. DFT relaxed 9 structures: the lowest of those, and at other charges its own lowest. The perfect crystal was searched likewise, with 10 in DFT.", "known_errors": "This kind of calculation missed its small check against measurements. In Si, r²SCAN binds neutral O 44% and neutral B 90% more strongly than measured, and neutral Au 53% more weakly, though measurements average over sites. A weaker check of sites, mostly against images of nitride alloys, passed with 9 of 10: in eight cases in GaN, AlN and diamond (four from one experiment) r²SCAN puts the solute on the observed side of the core, as its size alone would, and in GaN it picks the dislocation that gathers more Al, but not the one that gathers more Mg. Binding energies in other hosts, and the charge levels, are unchecked. In 15 repeats, a cell with 1.8 times the atoms changed r²SCAN's binding by 0.025 eV (3%) on average, and by up to 0.08 eV (20%) for a charged dopant in GaAs. In 5, a longer line changed it by 0.016 eV (1%) on average. In 29 random cases, two searches from different seeds, one twice as wide and neither with exchanges of atoms, gave main values within 0.05 eV in 25. For a vacancy and an interstitial in SiC they differed by 0.6 and 0.7 eV (19 and 66%). In 6 cases the energy at some charge differed by over 0.1 eV, so the other charges and the levels are less sure. On 67 bindings in 14 semiconductors, r²SCAN in VASP differed by 0.024 eV (2%) on average, and at most by 0.18 eV (43%), for Cu in InP. That leaves out five in which VASP ended in another spin state, and those in which it gave no value. In 58 tests of r²SCAN, PBEsol and RPBE on small cells, these settings gave forces within 0.5% of those at 600 eV with the default cores.", "charge": {"at_the_core": 0, "in_the_perfect_crystal": 0}, "binding_energy_eV": {"r²SCAN": 4.05, "HSE06": 4.11, "dielectric-dependent r²SCAN hybrid": 4.17}, "agreement": "All find attraction. They span 0.12 eV, or 3% of their mean size.", "by_charge": {"+3": {"r²SCAN at the core": "leaves holes in a band", "r²SCAN in the perfect crystal": "not calculated"}, "+1": {"r²SCAN at the core": "2 C at 1.16–1.38 Å, 0.0 μB", "r²SCAN in the perfect crystal": "2 C at 1.13 Å, 0.0 μB", "binding_eV": {"r²SCAN": 3.3, "HSE06": 3.18}}, "0": {"r²SCAN at the core": "1 C at 1.13 Å, 1.0 μB", "r²SCAN in the perfect crystal": "2 C at 1.13 Å, 1.0 μB", "binding_eV": {"r²SCAN": 4.05, "HSE06": 4.11}}, "−1": {"r²SCAN at the core": "2 C at 1.26–1.29 Å, 0.0 μB", "r²SCAN in the perfect crystal": "2 C at 1.16 Å, 0.0 μB", "binding_eV": {"r²SCAN": 4.93, "HSE06": 5.01}}, "−3": {"r²SCAN at the core": "changes the other dislocation's bonds, probably by passing carriers to it", "r²SCAN in the perfect crystal": "not calculated"}}, "charge_levels": {"about": "Transitions between the charges that count, in eV above the perfect crystal's valence edge, so with no shallow, hydrogen-like ones. HSE06 has only the charges that r²SCAN makes stable, or nearly so, in or near its gap, at the core or in the crystal. The core's are given only within the window in which the clean core stays neutral, as judged by the clean array's bands and by opening a bond to trap two carriers. Here it's narrowed by a deeper trap, which separate runs found by relaxing a guest's charged form without the guest.", "r²SCAN": {"crystal's_gap": 4.38, "in_the_perfect_crystal": {"+1/0": 0.96, "0/−1": 3.35}, "window": [0.06, 3.38], "at_the_core": {"+1/0": 0.21, "0/−1": 2.47}, "binding_eV_with_the_Fermi_level_at_the_window's_ends": [3.3, 4.93]}, "HSE06": {"crystal's_gap": 5.29, "in_the_perfect_crystal": {"+1/0": 1.51, "0/−1": 3.92}, "window": [0.05, 4.2], "at_the_core": {"+1/0": 0.58, "0/−1": 3.02}, "binding_eV_with_the_Fermi_level_at_the_window's_ends": [3.18, 5.01]}}, "by_place": {"about": "r²SCAN's binding at each unlike place that it relaxed, with the charge +1 there and in the perfect crystal.", "columns": ["x from the core's middle (Å)", "y", "the clean site's volume (% over the crystal's)", "nearest atoms", "binding (eV)"], "rows": [[0.2, -1.2, 11.4, "2 C at 1.16–1.38 Å", 3.3], [-0.3, 0.7, 5.3, "1 C at 1.05 Å", 2.99], [-0.4, 0.7, 4.9, "1 C at 1.08 Å", 2.77]]}, "structures_in_r²SCAN": {"about": "Of the main states. Atoms are given in Å from the guest, with z along the line, and at the core y normal to {111}. The crystal's nearest neighbours are 1.54 Å apart. An interstitial's clean site is the six nearest atoms of the clean cell. A Löwdin charge depends on its basis, and suits only a comparison of the two places.", "clean_core": {"period_ang": 5.03, "in_5.03_ang_of_line": {"rings_of_3_4_5_or_7_atoms": {"5": 5, "7": 6}, "atoms_without_their_four_usual_neighbours": {}}, "shortest_and_longest_bonds_ang": {"C–C": [1.45, 1.84]}, "least_and_greatest_bond_angle_deg": [93, 139]}, "at_the_core": {"ang_from_the_core's_middle": 1.3, "side": "away from the extra half-plane (stretched)", "clean_site's_Voronoi_volume_percent_over_the_crystal's": 13.0, "electron's_potential_energy_at_the_clean_site_over_the_far_atoms'_eV": -0.4, "nearest_atoms": "1 C at 1.13 Å", "host_atoms_that_moved_over_0.3_bonds": 0, "Lowdin_charge_e": 0.17, "moment_added_to_the_cell_muB": 1.0, "guest's_Hirshfeld_moment_muB": 0.04, "atoms": ["H 0.00 0.00 0.00", "C -1.03 -0.48 -0.05", "C 1.39 0.19 0.21", "C -1.68 0.07 1.18", "C 1.79 -0.47 -1.08", "C -1.69 0.04 -1.34", "C -0.74 -2.04 0.02", "C 1.49 1.67 0.24", "C 1.81 -0.47 1.46", "C 1.04 0.10 -2.33", "C 0.84 2.24 -1.01", "C -0.65 2.33 -0.96", "C -0.72 2.40 0.71", "C -0.76 -0.41 2.50", "C -0.78 -0.41 -2.51", "C -1.94 1.63 1.05"]}, "in_the_perfect_crystal": {"nearest_atoms": "2 C at 1.13 Å", "host_atoms_that_moved_over_0.3_bonds": 0, "Lowdin_charge_e": 0.22, "moment_added_to_the_cell_muB": 1.0, "guest's_Hirshfeld_moment_muB": 0.04, "relaxation_volume_from_the_cell's_pressure_ang3": 5.0, "atoms": ["H 0.00 0.00 0.00", "C 1.07 0.38 0.00", "C -1.07 -0.38 0.00", "C -0.80 -1.84 0.00", "C 0.80 1.84 0.00", "C 1.53 -0.24 1.27", "C 1.53 -0.24 -1.27", "C -1.53 0.24 1.27", "C -1.53 0.24 -1.27", "C -0.01 -2.30 1.25", "C -0.01 -2.30 -1.25", "C 1.46 -1.78 1.25", "C 1.46 -1.78 -1.25", "C 0.01 2.30 1.25", "C 0.01 2.30 -1.25", "C -1.46 1.78 1.25", "C -1.46 1.78 -1.25", "C -0.74 -0.26 2.50", "C 0.73 0.26 2.50", "C 0.73 0.26 -2.50", "C -0.74 -0.26 -2.50"]}}, "run_times": ["r²SCAN relaxation of the host alone in the dipole's cell, with a search for lower electronic states, in our DFT code (576 atoms): 324 s on 8 vCPUs (AMD EPYC).", "a search of a defect's sites and shapes, with the learned potential PET-MAD, 2 runs (576 atoms): 758 to 1,109 s each on 16 vCPUs (AMD EPYC).", "r²SCAN relaxation of the defect in the dipole's cell, with a search for lower electronic states, in our DFT code, 8 runs (577 atoms): 16 to 60 s each on one H100.", "relaxations with a learned potential, and not DFT, 10 runs (577 atoms): 16 to 44 s each on one shared H100.", "r²SCAN relaxation of the defect in the dipole's cell, with a search for lower electronic states, in our DFT code (577 atoms): 604 s on 8 vCPUs (AMD EPYC 9755).", "HSE06 single point of the defect in the dipole's cell, with a search for lower electronic states, in our DFT code, 3 runs (577 atoms): 23 to 25 s each on one H100.", "HSE06 single point of the host alone in the dipole's cell, with a search for lower electronic states, in our DFT code (576 atoms): 25 s on one H200.", "r²SCAN relaxation of carriers that the clean core traps, in the dipole's cell, with a search for lower electronic states, in our DFT code, 2 runs (576 atoms): 323 to 1,879 s each on 8 vCPUs (AMD EPYC).", "dielectric-dependent r²SCAN hybrid single point of the defect in the dipole's cell, with a search for lower electronic states, in our DFT code (577 atoms): 26 s on one H100.", "dielectric-dependent r²SCAN hybrid single point of the host alone in the dipole's cell, with a search for lower electronic states, in our DFT code (576 atoms): 32 s on one H200.", "r²SCAN relaxation of the host alone in the perfect supercell, with a search for lower electronic states, in our DFT code (576 atoms): 261 s on 8 vCPUs (AMD EPYC).", "r²SCAN relaxation of the defect in the perfect supercell, with a search for lower electronic states, in our DFT code, 10 runs (577 atoms): 14 to 25 s each on one H100.", "HSE06 single point of the defect in the perfect supercell, with a search for lower electronic states, in our DFT code, 3 runs (577 atoms): 22 to 27 s each on one H100.", "HSE06 single point of the host alone in the perfect supercell, with a search for lower electronic states, in our DFT code (576 atoms): 25 s on one H200.", "dielectric-dependent r²SCAN hybrid single point of the defect in the perfect supercell, with a search for lower electronic states, in our DFT code (577 atoms): 27 s on one H100.", "dielectric-dependent r²SCAN hybrid single point of the host alone in the perfect supercell, with a search for lower electronic states, in our DFT code (576 atoms): 42 s on one H200."]}